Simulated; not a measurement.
{"series": "Ions by the loss of Cl from ZrF₄₋ₙClₙ, in the gas", "what_changes": "the number of F ligands that Cl replaces, n", "about": "These values are gathered from the members' own records, and the series may have further members that aren't given here. A pair of members is compared in the methods that have both. The methods disagree on it if two put it in opposite orders, each by more than any stated margin, and it's otherwise too close to tell if one is within that margin. Signs are counted likewise. A percentage is null where the mean size is within the margin. Agreement between methods doesn't show that they're right.", "quantities": [{"quantity": "the threshold at 0 K of dissociative attachment, with the electron on what is lost, in eV", "methods_and_checks": ["A threshold is the least energy that an electron has to bring for the parts at rest, with no barrier or resonance calculated, and a negative one means that the step gives out energy. Single points in PySCF, in a triple-zeta basis with diffuse functions (quadruple zeta for CCSD(T)), on ωB97X-D3(BJ) structures, with a shared spin–orbit shift and, unless the value is vertical, zero-point energy. A member may never have been made. Each ion has the lowest form that any start reached. Other isomers weren't searched for, and may lie lower. Thresholds of attachment aren't checked against measurements."], "members": [{"member": "e⁻ + ZrF3Cl → ZrF3 + Cl⁻", "ωB97M-V": 1.5, "PBE0-D3(BJ)": 1.52, "r²SCAN-D4": 1.55, "B2GP-PLYP-D3(BJ)": 1.59, "CCSD(T)": 1.56}, {"member": "e⁻ + ZrF2Cl2 → ZrF2Cl + Cl⁻", "ωB97M-V": 1.41, "PBE0-D3(BJ)": 1.45, "r²SCAN-D4": 1.48, "B2GP-PLYP-D3(BJ)": 1.52, "CCSD(T)": 1.48}, {"member": "e⁻ + ZrFCl3 → ZrFCl2 + Cl⁻", "ωB97M-V": 1.33, "PBE0-D3(BJ)": 1.39, "r²SCAN-D4": 1.42, "B2GP-PLYP-D3(BJ)": 1.46, "CCSD(T)": 1.41}, {"member": "e⁻ + ZrCl4 → ZrCl3 + Cl⁻", "ωB97M-V": 1.27, "PBE0-D3(BJ)": 1.34, "r²SCAN-D4": 1.37, "B2GP-PLYP-D3(BJ)": 1.43, "CCSD(T)": 1.36}], "agreement": {"margin": 0.05, "all methods": {"on_each_member's_sign": {"agree": 4, "disagree": 0}, "on_each_pair's_order": {"agree": 5, "disagree": 0, "too_close_to_tell": 1}}, "PBE0-D3(BJ) against ωB97M-V": {"on_each_member's_sign": {"agree": 4, "disagree": 0}, "on_each_pair's_order": {"agree": 5, "disagree": 0, "too_close_to_tell": 1}, "mean_difference": 0.0475, "mean_absolute_difference_as_percent_of_the_mean_size": 3.4, "mean_absolute_difference_in_changes_between_members_as_percent_of_their_mean_size": 22.1}, "r²SCAN-D4 against ωB97M-V": {"on_each_member's_sign": {"agree": 4, "disagree": 0}, "on_each_pair's_order": {"agree": 5, "disagree": 0, "too_close_to_tell": 1}, "mean_difference": 0.0775, "mean_absolute_difference_as_percent_of_the_mean_size": 5.6, "mean_absolute_difference_in_changes_between_members_as_percent_of_their_mean_size": 22.1}, "B2GP-PLYP-D3(BJ) against ωB97M-V": {"on_each_member's_sign": {"agree": 4, "disagree": 0}, "on_each_pair's_order": {"agree": 5, "disagree": 0, "too_close_to_tell": 1}, "mean_difference": 0.122, "mean_absolute_difference_as_percent_of_the_mean_size": 8.9, "mean_absolute_difference_in_changes_between_members_as_percent_of_their_mean_size": 29.9}, "CCSD(T) against ωB97M-V": {"on_each_member's_sign": {"agree": 4, "disagree": 0}, "on_each_pair's_order": {"agree": 5, "disagree": 0, "too_close_to_tell": 1}, "mean_difference": 0.075, "mean_absolute_difference_as_percent_of_the_mean_size": 5.4, "mean_absolute_difference_in_changes_between_members_as_percent_of_their_mean_size": 13.0}}}, {"quantity": "the threshold at 0 K of dissociative ionisation, in eV", "methods_and_checks": ["A threshold is the least energy that an electron has to bring for the parts at rest, with no barrier or resonance calculated, and a negative one means that the step gives out energy. Single points in PySCF, in a triple-zeta basis with diffuse functions (quadruple zeta for CCSD(T)), on ωB97X-D3(BJ) structures, with a shared spin–orbit shift and, unless the value is vertical, zero-point energy. A member may never have been made. Each ion has the lowest form that any start reached. Other isomers weren't searched for, and may lie lower. The check that follows covers only the members that are marked as within it. On 16 measured thresholds of dissociative ionisation (of halomethanes, three hydrides and three carbonyls), ωB97M-V is off by a mean of 0.25 eV (2.1%), which passes the limit of 3% that was set beforehand, as do its trends."], "members": [{"member": "e⁻ + ZrF3Cl → ZrF3⁺ + Cl + 2 e⁻", "ωB97M-V": 12.97, "PBE0-D3(BJ)": 12.96, "r²SCAN-D4": 12.97, "B2GP-PLYP-D3(BJ)": 13.03, "CCSD(T)": 13.02}, {"member": "e⁻ + ZrF2Cl2 → ZrF2Cl⁺ + Cl + 2 e⁻", "ωB97M-V": 12.9, "PBE0-D3(BJ)": 12.87, "r²SCAN-D4": 12.9, "B2GP-PLYP-D3(BJ)": 12.96, "CCSD(T)": 12.95}, {"member": "e⁻ + ZrFCl3 → ZrFCl2⁺ + Cl + 2 e⁻", "ωB97M-V": 12.83, "PBE0-D3(BJ)": 12.78, "r²SCAN-D4": 12.81, "B2GP-PLYP-D3(BJ)": 12.86, "CCSD(T)": 12.87}, {"member": "e⁻ + ZrCl4 → ZrCl3⁺ + Cl + 2 e⁻", "ωB97M-V": 12.74, "PBE0-D3(BJ)": 12.68, "r²SCAN-D4": 12.72, "B2GP-PLYP-D3(BJ)": 12.76, "CCSD(T)": 12.77}], "agreement": {"margin": 0.05, "all methods": {"on_each_member's_sign": {"agree": 4, "disagree": 0}, "on_each_pair's_order": {"agree": 6, "disagree": 0}}, "PBE0-D3(BJ) against ωB97M-V": {"on_each_member's_sign": {"agree": 4, "disagree": 0}, "on_each_pair's_order": {"agree": 6, "disagree": 0}, "mean_difference": -0.0375, "mean_absolute_difference_as_percent_of_the_mean_size": 0.3, "mean_absolute_difference_in_changes_between_members_as_percent_of_their_mean_size": 22.4}, "r²SCAN-D4 against ωB97M-V": {"on_each_member's_sign": {"agree": 4, "disagree": 0}, "on_each_pair's_order": {"agree": 6, "disagree": 0}, "mean_difference": -0.01, "mean_absolute_difference_as_percent_of_the_mean_size": 0.1, "mean_absolute_difference_in_changes_between_members_as_percent_of_their_mean_size": 10.5}, "B2GP-PLYP-D3(BJ) against ωB97M-V": {"on_each_member's_sign": {"agree": 4, "disagree": 0}, "on_each_pair's_order": {"agree": 6, "disagree": 0}, "mean_difference": 0.0425, "mean_absolute_difference_as_percent_of_the_mean_size": 0.3, "mean_absolute_difference_in_changes_between_members_as_percent_of_their_mean_size": 19.7}, "CCSD(T) against ωB97M-V": {"on_each_member's_sign": {"agree": 4, "disagree": 0}, "on_each_pair's_order": {"agree": 6, "disagree": 0}, "mean_difference": 0.0425, "mean_absolute_difference_as_percent_of_the_mean_size": 0.3, "mean_absolute_difference_in_changes_between_members_as_percent_of_their_mean_size": 9.2}}}, {"quantity": "the threshold at 0 K of dissociative attachment, with the electron on what remains, in eV", "methods_and_checks": ["A threshold is the least energy that an electron has to bring for the parts at rest, with no barrier or resonance calculated, and a negative one means that the step gives out energy. Single points in PySCF, in a triple-zeta basis with diffuse functions (quadruple zeta for CCSD(T)), on ωB97X-D3(BJ) structures, with a shared spin–orbit shift and, unless the value is vertical, zero-point energy. A member may never have been made. Each ion has the lowest form that any start reached. Other isomers weren't searched for, and may lie lower. Thresholds of attachment aren't checked against measurements."], "members": [{"member": "e⁻ + ZrF3Cl → ZrF3⁻ + Cl", "ωB97M-V": 4.08, "PBE0-D3(BJ)": 4.14, "r²SCAN-D4": 4.29, "B2GP-PLYP-D3(BJ)": 4.08, "CCSD(T)": 3.96}, {"member": "e⁻ + ZrF2Cl2 → ZrF2Cl⁻ + Cl", "ωB97M-V": 3.85, "PBE0-D3(BJ)": 3.96, "r²SCAN-D4": 4.12, "B2GP-PLYP-D3(BJ)": 3.89, "CCSD(T)": 3.76}, {"member": "e⁻ + ZrFCl3 → ZrFCl2⁻ + Cl", "note": "The methods disagree on the spin of ZrFCl2⁻: the triplet is lower in r²SCAN-D4, by up to 0.02 eV. The relaxed ZrFCl2⁻ is taken as the singlet in every method.", "ωB97M-V": 3.61, "PBE0-D3(BJ)": 3.78, "r²SCAN-D4": 3.94, "B2GP-PLYP-D3(BJ)": 3.72, "CCSD(T)": 3.57}, {"member": "e⁻ + ZrCl4 → ZrCl3⁻ + Cl", "note": "The methods disagree on the spin of ZrCl3⁻: the triplet is lower in PBE0-D3(BJ), by up to 0.02 eV. The relaxed ZrCl3⁻ is taken as the singlet in every method. In the reference determinant of B2GP-PLYP-D3(BJ), ZrCl3⁻ is a mixture of spins (⟨S²⟩ is 0.62, against 0.00 for a pure singlet), which makes B2GP-PLYP-D3(BJ) less sure.", "ωB97M-V": 3.44, "PBE0-D3(BJ)": 3.57, "r²SCAN-D4": 3.66, "B2GP-PLYP-D3(BJ)": 3.63, "CCSD(T)": 3.43}], "agreement": {"margin": 0.05, "all methods": {"on_each_member's_sign": {"agree": 4, "disagree": 0}, "on_each_pair's_order": {"agree": 6, "disagree": 0}}, "PBE0-D3(BJ) against ωB97M-V": {"on_each_member's_sign": {"agree": 4, "disagree": 0}, "on_each_pair's_order": {"agree": 6, "disagree": 0}, "mean_difference": 0.117, "mean_absolute_difference_as_percent_of_the_mean_size": 3.1, "mean_absolute_difference_in_changes_between_members_as_percent_of_their_mean_size": 16.2}, "r²SCAN-D4 against ωB97M-V": {"on_each_member's_sign": {"agree": 4, "disagree": 0}, "on_each_pair's_order": {"agree": 6, "disagree": 0}, "mean_difference": 0.258, "mean_absolute_difference_as_percent_of_the_mean_size": 6.9, "mean_absolute_difference_in_changes_between_members_as_percent_of_their_mean_size": 19.0}, "B2GP-PLYP-D3(BJ) against ωB97M-V": {"on_each_member's_sign": {"agree": 4, "disagree": 0}, "on_each_pair's_order": {"agree": 6, "disagree": 0}, "mean_difference": 0.085, "mean_absolute_difference_as_percent_of_the_mean_size": 2.3, "mean_absolute_difference_in_changes_between_members_as_percent_of_their_mean_size": 29.6}, "CCSD(T) against ωB97M-V": {"on_each_member's_sign": {"agree": 4, "disagree": 0}, "on_each_pair's_order": {"agree": 6, "disagree": 0}, "mean_difference": -0.065, "mean_absolute_difference_as_percent_of_the_mean_size": 1.7, "mean_absolute_difference_in_changes_between_members_as_percent_of_their_mean_size": 17.6}}}]}